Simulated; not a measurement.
{"formula": "AlN", "space_group": "P6_3mc", "property": "a dopant's or impurity's charge states, levels and formation energy", "of": {"defect": "Zr on Al's site"}, "series": ["Guests on Al's site in AlN (P6_3mc)", "Zr on Al's site in different crystals"], "results": {"r²SCAN": {"method": {"name": "r²SCAN supercell at one k-point, searched from several starting structures in PBEsol, corrected for its size, and set against HSE06's band edges, with the energies of the states that are stable or nearly so from a larger supercell of 156 atoms", "program": "VASP 6.6.1 for the supercells and the alignment of the band edges, and our DFT code for the host's permittivities, gap in HSE06 and competing phases, with our own scripts for the search, the relaxations and the size correction", "known_error": "As it's run here, against 33 measured levels of 4d and 5d metals on a site (21 in Si or Ge), this method was 0.18 eV off on average, or 14% of the gap (35% at worst), and mostly too high, where guessing mid-gap is 26% off. Any that it didn't find in the gap (5) count as at its edge. That passed our mark. As it's run here, 16 levels of single donors were 0.12 eV from measured ones on average, or 39% of their mean depth. It gave no value for 4 more, which may be the harder ones. The tests of the method as it's run here weren't blind: the calculation, and our rules for which values count, were refined after results on those cases had been seen, though nothing was fitted to them. With earlier builds and no larger supercell, a blind test missed our pass mark on 20 donors, whose depths were 0.15 eV from measured ones on average (75% of the mean depth). Formation energies were checked only for 8 interstitial 3d metals in Si, and were 0.43 eV (16%) from measured ones on average, and mostly too low.", "formation_energies": "They are VASP's, all lowered by 0.03 eV, which is our DFT code's difference from it on single points at a charge of +1, each with its own elements. That is because VASP's PAW files here are lighter."}, "values": {"host_band_gap_in_HSE06_eV": 5.6, "stable_charges": [1, 0, -1], "transition_levels": [{"charges": "+1/0", "above_valence_band_eV": 4.71, "below_conduction_band_eV": 0.89}, {"charges": "0/-1", "above_valence_band_eV": 5.27, "below_conduction_band_eV": 0.33}], "formation_energy_with_fermi_level_at_valence_band_top_eV": {"+1": -1.24, "0": 3.47, "-1": 8.74, "-2": 14.69}, "formation_energy_with_fermi_level_in_mid_gap_eV": 1.56, "growth_for_these_energies": {"favours_the_defect": "most", "chemical_potentials_from_elements_at_0_K_eV": {"Zr": -1.05, "Al": -0.4}, "in_equilibrium_with": ["solid ZrN from our own calculations"]}, "unpaired_electrons": {"+1": 0, "0": 1, "-1": 2}, "capture_of_a_carrier": {"charge_before": 0, "captures": "hole", "zero_phonon_line_eV": 4.71, "relaxation_energy_eV": 0.83, "mean_phonon_energy_meV": 80, "huang_rhys_factor": 10.4, "classical_barrier_to_nonradiative_capture_eV": 4.52, "emission_peak_if_radiative_eV": 3.88, "emission_width_at_300_K_eV": 0.63}}, "bader_charges": {"method": "Bader's partition of r²SCAN's density in our DFT code, on VASP's structures and spins, in units of e. They are usually much smaller than formal charges.", "by_the_cell's_charge": {"+1": {"guest": 2.31, "atom_that_it_replaces": 2.5, "nearest_neighbours": [{"element": "N", "count": 4, "mean_charge": -2.27, "in_the_perfect_crystal": -2.5}]}, "0": {"guest": 1.93, "atom_that_it_replaces": 2.5, "nearest_neighbours": [{"element": "N", "count": 4, "mean_charge": -2.35, "in_the_perfect_crystal": -2.5}]}, "−1": {"guest": 1.55, "atom_that_it_replaces": 2.5, "nearest_neighbours": [{"element": "N", "count": 4, "mean_charge": -2.41, "in_the_perfect_crystal": -2.5}]}}}, "second_code": {"method": "Our DFT code repeated the stable states in r²SCAN as single points on VASP's structures and spins, with its own PAW files and its own energies of the elements. It then searched each for a lower electronic state, with the spin free and the atoms held. The structures, the band edges, any change in a larger supercell and any hydrogen-like estimate are taken from the first calculation, so those aren't checked.", "levels_above_valence_band": {"(+1/0)": {"VASP_eV": 4.71, "dft_eV": 4.71, "difference_as_percent_of_the_gap": 0.0}, "(0/−1)": {"VASP_eV": 5.27, "dft_eV": 5.26, "difference_as_percent_of_the_gap": -0.2}}, "formation_energy_from_the_elements_in_mid_gap": {"VASP_eV": 0.94, "dft_eV": 0.91, "difference_as_percent": -3.1}, "search_by_charge": {"+1": "It found no state more than 0.05 eV lower.", "0": "It found no state more than 0.05 eV lower.", "−1": "It found no state more than 0.05 eV lower."}}, "g0w0": {"method": "Our DFT code ran G₀W₀ from r²SCAN, without spin–orbit coupling, on the host's own cell, with a k-mesh of 5×5×3, and on the defect's closed shells, with the supercell's 64 sites and one k-point. A closed shell's quasiparticle gives the level with the atoms held, and our own code corrects that for the cell's size, taking its charge as a point. VASP's energy of the relaxation that follows is added where an electron leaves, and subtracted where one arrives. A level that takes several electrons at once is the mean of its steps. These levels weren't converged in the cell's size or checked against measurements, and a d or f level can depend strongly on the functional from which G₀W₀ starts.", "host's_gap_eV": 6.4, "levels": {"(+1/0)": {"r²SCAN's_level_as_percent_of_HSE06's_gap": 84, "G₀W₀'s_level_above_its_valence_band_eV": 5.02, "as_percent_of_its_gap": 78, "steps": [{"from_charge": 1, "to_charge": 0, "G₀W₀'s_level_with_the_atoms_held_eV": 5.74, "r²SCAN's_relaxation_energy_eV": 0.73, "change_in_a_larger_supercell_eV": 0.01}]}}}}, "HSE06": {"method": {"name": "HSE06 supercell at one k-point, with the atoms relaxed from where r²SCAN left them after a search in PBEsol, and corrected for its size, with r²SCAN's changes of energy in a larger supercell of 156 atoms", "program": "Our DFT code, after the semilocal runs in VASP 6.6.1, with our own scripts for the search, the relaxations and the size correction", "known_error": "As it's run here, against 33 measured levels of 4d and 5d metals on a site (21 in Si or Ge), this method was 0.12 eV off on average, or 10% of the gap (32% at worst), and mostly too high, where guessing mid-gap is 26% off. Any that it didn't find in the gap (6) count as at its edge. That passed our mark. As it's run here, 19 levels of single donors were 0.10 eV from measured ones on average, or 32% of their mean depth. It gave no value for 1 more, which may be the harder ones. The tests of the method as it's run here weren't blind: the calculation, and our rules for which values count, were refined after results on those cases had been seen, though nothing was fitted to them. With an earlier build of VASP, no larger supercell and the atoms held, a blind test missed our pass mark on 20 donors, whose depths were 0.13 eV from measured ones on average (59% of the mean depth)."}, "values": {"host_band_gap_eV": 5.6, "stable_charges": [1, 0, -1], "transition_levels": [{"charges": "+1/0", "above_valence_band_eV": 4.57, "below_conduction_band_eV": 1.02}, {"charges": "0/-1", "above_valence_band_eV": 5.2, "below_conduction_band_eV": 0.39}], "capture_of_a_carrier": {"charge_before": 0, "captures": "hole", "zero_phonon_line_eV": 4.57, "relaxation_energy_eV": 0.78, "mean_phonon_energy_meV": 80, "huang_rhys_factor": 9.8, "classical_barrier_to_nonradiative_capture_eV": 4.57, "emission_peak_if_radiative_eV": 3.79, "emission_width_at_300_K_eV": 0.62}}}, "DD-RSH-CAM": {"method": {"name": "DD-RSH-CAM supercell at one k-point, with the atoms relaxed from where r²SCAN left them after a search in PBEsol, and corrected for its size, with r²SCAN's changes of energy in a larger supercell of 156 atoms", "program": "Our DFT code, after the semilocal runs in VASP 6.6.1, with our own scripts for the search, the relaxations and the size correction", "known_error": "As it's run here, against 31 measured levels of 4d and 5d metals on a site (21 in Si or Ge), this method was 0.17 eV off on average, or 13% of the gap (32% at worst), and mostly too high, where guessing mid-gap is 25% off. Any that it didn't find in the gap (6) count as at its edge. That passed our mark. It gave no value for 2 more. As it's run here, 20 levels of single donors were 0.15 eV from measured ones on average, or 50% of their mean depth, and mostly too deep. The tests of the method as it's run here weren't blind: the calculation, and our rules for which values count, were refined after results on those cases had been seen, though nothing was fitted to them. With an earlier build of VASP, no larger supercell and the atoms held, a blind test missed our pass mark on 17 donors, whose depths were 0.19 eV from measured ones on average (79% of the mean depth)."}, "values": {"host_band_gap_eV": 6.4, "stable_charges": [1, 0, -1], "transition_levels": [{"charges": "+1/0", "above_valence_band_eV": 5.2, "below_conduction_band_eV": 1.2}, {"charges": "0/-1", "above_valence_band_eV": 5.85, "below_conduction_band_eV": 0.55}], "capture_of_a_carrier": {"charge_before": 0, "captures": "hole", "zero_phonon_line_eV": 5.2, "relaxation_energy_eV": 0.84, "mean_phonon_energy_meV": 81, "huang_rhys_factor": 10.3, "classical_barrier_to_nonradiative_capture_eV": 5.69, "emission_peak_if_radiative_eV": 4.36, "emission_width_at_300_K_eV": 0.64}}}}, "agreement": "The functionals r²SCAN, HSE06 and DD-RSH-CAM agree that this defect can turn positive (a donor level) or negative (an acceptor level), and that it is stable at a charge of +1, 0 and −1. A level counts here however deep it is, and needn't dope the crystal. Of the levels that can be compared, (+1/0) differs most: r²SCAN, HSE06 and DD-RSH-CAM put it 84%, 82% and 81% of the way up their gaps, and differ by 3% of the gap. These results aren't independent: the hybrids start from r²SCAN's structures and spins, or from each other's, and try no other charge, and r²SCAN takes HSE06's band edges.", "formation_energy_from_the_elements_in_mid_gap": {"about": "The guest comes from its element at 0 K, and any atom that it replaces returns to its own, so no compound limits their chemical potentials. The Fermi level is in the middle of HSE06's gap, and each method has its own lowest charge there. The elements have r²SCAN's structures and magnetic orders in each method, but for weak moments and moves worth under 0.05 eV, and any change that r²SCAN found in a larger supercell is added in each. Unless it's noted otherwise, the r²SCAN and rev-vdW-DF2 values are VASP's, shifted by our DFT code's difference from it on single points in r²SCAN. The HSE06 value comes from the same code and supercells as its levels, with no dispersion forces. The rev-vdW-DF2 value comes from single points in VASP on r²SCAN's structures and spins, at each charge within 0.5 eV of the lowest in r²SCAN. HSE06's and rev-vdW-DF2's formation energies haven't been checked against measurements. HSE06's value rests on elemental Zr, and a hybrid is poorly suited to a metal with partly filled d bands.", "r²SCAN": {"program": "VASP, shifted towards our DFT code", "charge": 1, "energy_eV": 0.91}, "HSE06": {"program": "our DFT code", "charge": 1, "energy_eV": 0.9, "by_charge_with_fermi_level_at_valence_band_top_eV": {"+1": -1.9, "0": 2.67, "−1": 7.88}}, "rev-vdW-DF2": {"program": "VASP, shifted towards our DFT code", "charge": 1, "energy_eV": 1.11}, "agreement": {"on_the_sign": "they agree", "spread_eV": 0.21, "spread_as_percent_of_the_mean_size": 22}}, "explaining_quantities": {"about": "These are for the first supercell, and the charges that came out stable, except those whose energy is only an estimate. Each functional relaxes from the last one's structure, and stops once it's predicted to gain under 8 meV more (16 in r²SCAN, after its first step), so distances may be a few hundredths of an Å off its own minimum, or still the last one's. One k-point can split bonds that should be equal, by as much as 6% for a soft centre in a narrow gap, and so a splitting of that size doesn't show a real distortion. A guest's move off its site may be false too. Orbitals are Kohn–Sham ones at the supercell's one k-point, which misses the band edges, and count from that functional's own valence-band top with no correction for the cell's charge, so they aren't transition levels. The nearest atoms needn't all be bonded.", "host_band_edges_on_r²SCAN's_structure_with_the_mean_potentials_aligned": {"r²SCAN": {"valence_band_top_eV": 0.0, "conduction_band_bottom_eV": 4.91}, "HSE06": {"valence_band_top_eV": -0.65, "conduction_band_bottom_eV": 4.95}}, "host_static_permittivity_in_r²SCAN_principal_values": [7.8, 7.8, 9.2], "r²SCAN": {"moments_and_shares": "within VASP's atomic spheres", "nearest_atoms_of_the_replaced_atom_Å": {"N": [1.89, 1.89, 1.89, 1.9]}, "by_charge": {"+1": {"no_atom_moved_in_this_functional": true, "nearest_atoms_Å": {"N": [2.03, 2.03, 2.04, 2.07]}, "guest_off_its_site_Å": 0.07, "largest_move_of_a_host_atom_Å": 0.17, "the_cell's_moment_μB": 0, "highest_filled_orbital": {"eV": -0.24, "percent_on_the_guest": 1}, "lowest_empty_orbital": {"eV": 4.55, "percent_on_the_guest": 79}}, "0": {"nearest_atoms_Å": {"N": [2.06, 2.1, 2.14, 2.23]}, "guest_off_its_site_Å": 0.23, "largest_move_of_a_host_atom_Å": 0.28, "the_cell's_moment_μB": 1, "moment_on_the_guest_μB": 0.56, "highest_filled_orbital": {"eV": 3.96, "percent_on_the_guest": 79}, "lowest_empty_orbital": {"eV": 4.66, "percent_on_the_guest": 79}}, "-1": {"nearest_atoms_Å": {"N": [2.15, 2.15, 2.16, 2.36, 2.67]}, "guest_off_its_site_Å": 0.38, "largest_move_of_a_host_atom_Å": 0.35, "the_cell's_moment_μB": 2, "moment_on_the_guest_μB": 0.95, "highest_filled_orbital": {"eV": 3.92, "percent_on_the_guest": 75}, "lowest_empty_orbital": {"eV": 5.31, "percent_on_the_guest": 69}}}}, "HSE06": {"moments_and_shares": "Hirshfeld's and Voronoi's, in our DFT code", "nearest_atoms_of_the_replaced_atom_Å": {"N": [1.89, 1.89, 1.89, 1.9]}, "by_charge": {"+1": {"no_atom_moved_in_this_functional": true, "nearest_atoms_Å": {"N": [2.03, 2.03, 2.04, 2.07]}, "guest_off_its_site_Å": 0.07, "largest_move_of_a_host_atom_Å": 0.17, "the_cell's_moment_μB": 0, "highest_filled_orbital": {"eV": -0.25, "percent_on_the_guest": 0}, "lowest_empty_orbital": {"eV": 5.41, "percent_on_the_guest": 48}}, "0": {"nearest_atoms_Å": {"N": [2.04, 2.08, 2.13, 2.22]}, "guest_off_its_site_Å": 0.23, "largest_move_of_a_host_atom_Å": 0.27, "the_cell's_moment_μB": 1, "moment_on_the_guest_μB": 0.59, "highest_filled_orbital": {"eV": 4.13, "percent_on_the_guest": 53}, "lowest_empty_orbital": {"eV": 5.62, "percent_on_the_guest": 43}}, "-1": {"nearest_atoms_Å": {"N": [2.13, 2.13, 2.13, 2.34]}, "guest_off_its_site_Å": 0.36, "largest_move_of_a_host_atom_Å": 0.33, "the_cell's_moment_μB": 2, "moment_on_the_guest_μB": 1.06, "highest_filled_orbital": {"eV": 4.36, "percent_on_the_guest": 48}, "lowest_empty_orbital": {"eV": 6.17, "percent_on_the_guest": 21}}}}, "DD-RSH-CAM": {"moments_and_shares": "Hirshfeld's and Voronoi's, in our DFT code", "nearest_atoms_of_the_replaced_atom_Å": {"N": [1.89, 1.89, 1.89, 1.9]}, "by_charge": {"+1": {"nearest_atoms_Å": {"N": [2.02, 2.02, 2.02, 2.06]}, "guest_off_its_site_Å": 0.07, "largest_move_of_a_host_atom_Å": 0.16, "the_cell's_moment_μB": 0, "highest_filled_orbital": {"eV": -0.26, "percent_on_the_guest": 0}, "lowest_empty_orbital": {"eV": 6.58, "percent_on_the_guest": 45}}, "0": {"nearest_atoms_Å": {"N": [2.04, 2.08, 2.13, 2.23]}, "guest_off_its_site_Å": 0.23, "largest_move_of_a_host_atom_Å": 0.26, "the_cell's_moment_μB": 1, "moment_on_the_guest_μB": 0.61, "highest_filled_orbital": {"eV": 4.25, "percent_on_the_guest": 54}, "lowest_empty_orbital": {"eV": 6.7, "percent_on_the_guest": 42}}, "-1": {"nearest_atoms_Å": {"N": [2.14, 2.14, 2.14, 2.35]}, "guest_off_its_site_Å": 0.35, "largest_move_of_a_host_atom_Å": 0.33, "the_cell's_moment_μB": 2, "moment_on_the_guest_μB": 1.09, "highest_filled_orbital": {"eV": 4.56, "percent_on_the_guest": 50}, "lowest_empty_orbital": {"eV": 7.14, "percent_on_the_guest": 12}}}}}, "structure": {"host": {"relaxed_in": "r²SCAN", "relaxed_by": "our DFT code", "cell": {"a": 3.107, "c": 4.979}, "sites": [["Al", "2b", "1/3", "2/3", 0], ["N", "2b", "1/3", "2/3", 0.3816]], "starting_structure": "a measured one from the Crystallography Open Database"}, "defect_in_r²SCAN": {"supercell_vectors_Å": [[7.768, 2.691, -4.979], [-1.554, 8.072, -4.979], [7.768, 2.691, 4.979]], "the_16_nearest_atoms_from_the_guest_by_charge_Å": {"+1": [["N", -1.69, -0.97, -0.57], ["N", 0.0, 1.95, -0.57], ["N", 1.69, -0.98, -0.57], ["N", 0.0, 0.0, 2.07], ["N", 0.0, 0.0, -2.93], ["Al", -1.6, -0.92, -2.47], ["Al", 1.6, -0.92, -2.47], ["Al", 0.0, 1.85, -2.47], ["Al", -1.58, -2.74, 0.08], ["Al", 1.58, 2.74, 0.08], ["Al", -1.58, 2.75, 0.08], ["Al", -3.17, 0.0, 0.08], ["Al", 1.59, -2.75, 0.08], ["Al", 3.18, 0.0, 0.08], ["Al", -1.58, -0.91, 2.61], ["Al", 0.0, 1.83, 2.61]], "0": [["N", -0.07, 2.01, -0.44], ["N", 1.72, -1.11, -0.44], ["N", -1.8, -1.08, -0.44], ["N", -0.04, -0.04, 2.23], ["N", -0.05, -0.06, -2.76], ["Al", -0.05, 1.81, -2.32], ["Al", 1.57, -0.99, -2.31], ["Al", -1.66, -0.99, -2.3], ["Al", 1.53, 2.7, 0.23], ["Al", 3.12, -0.08, 0.23], ["Al", -1.64, 2.71, 0.23], ["Al", -3.21, -0.08, 0.23], ["Al", 1.55, -2.82, 0.23], ["Al", -1.64, -2.79, 0.23], ["Al", -0.05, 1.75, 2.75], ["Al", 1.52, -0.95, 2.74]], "-1": [["N", -0.01, 2.14, -0.26], ["N", -1.86, -1.06, -0.26], ["N", 1.85, -1.07, -0.28], ["N", -0.01, 0.0, 2.36], ["N", 0.0, 0.0, -2.67], ["Al", -1.6, -0.92, -2.11], ["Al", -0.01, 1.85, -2.11], ["Al", 1.6, -0.93, -2.13], ["Al", 1.57, 2.76, 0.4], ["Al", -1.6, -2.74, 0.4], ["Al", 3.18, -0.02, 0.4], ["Al", 1.6, -2.75, 0.4], ["Al", -1.58, 2.77, 0.4], ["Al", -3.19, -0.02, 0.4], ["Al", 1.54, -0.89, 2.87], ["Al", -0.01, 1.79, 2.86]]}}}, "notes": {"on all the methods": ["Charges from +1 to −3 were calculated, in a supercell of 64 atoms whose images lie 9.6 Å apart. There, at one mean-value k-point, away from Γ, VASP relaxed 62 defect structures with PBEsol, and then, with r²SCAN, the best at each charge that the defect held. A relaxation stops, often at its first step in the second functional, once it is predicted to gain under 4 meV more in the first or 8 meV in the second (16 after its first step), and that gain is counted. One that runs out of steps may have up to 50 meV left. The size correction (after Kumagai and Oba) uses a static permittivity of 7.8 to 9.2 by axis. Of the structures in PBEsol, 32 began from random distortions, at charges of +1, 0, −1 and −2. Where PBEsol left other forms near the best there, the lowest few were relaxed in r²SCAN too. Last, three in PBEsol began from the best structure of a nearby charge. That stage, with its finds carried to nearby charges, lowered the first supercell's own state by 0.12 eV at −2.", "Only the nearest neighbours are listed, so longer bonds may be left out.", "Every value leaves out spin–orbit coupling, which in r²SCAN hardly changes the host's gap.", "The host was relaxed with its symmetry kept. On a coarser k-mesh that both codes took, VASP's gap with the supercell's PAW files differs from our DFT code's in HSE06 by −0.013 eV (−0.2%), and in DD-RSH-CAM by −0.056 eV (−0.9%). The conduction-band bottom is set by our DFT code's gap, so depths below it from VASP's cells would change by as much against VASP's own.", "DD-RSH-CAM's share of exact exchange comes from the electronic permittivity in r²SCAN, and wasn't made self-consistent. Fitted to the screening in the random-phase approximation on r²SCAN's bands, its inverse range is 1.43 Å⁻¹.", "The search can still miss a lower structure. In 91 settled defects of a random sample, twelve further random starting structures at each charge that they held lowered the least energy at some Fermi level by over 0.1 eV in 11, in r²SCAN's first supercell. The median of those falls was 0.4 eV (17% of the gap), and the largest 1.9 eV. Counting unstable charges too, 27 of 424 states fell by over 0.1 eV. This record's values include no such further random structures.", "At a charge of −2, the stage with random starts replaced the search's earlier state, for a gain of under 0.5 eV. That earlier state didn't go on to any larger supercell or hybrid, where it could be the lower. ", "To scale any error here, 0.1 eV is 1.8% of this crystal's gap in HSE06. The tests and other runs of ours that the methods' notes cite mostly used earlier builds of the programs."], "on r²SCAN": ["Aligned by the mean electrostatic potential, HSE06's valence-band top lies 0.65 eV below r²SCAN's, and its conduction-band bottom 0.04 eV above r²SCAN's, whose gap is 4.91 eV with the supercell's settings. Unless it is said below, a deep level stays put while those edges move, so its depth changes by that edge's shift.", "With r²SCAN, VASP also relaxed the states that are stable or nearly so in a larger supercell, of 156 atoms whose images lie 12.3 Å apart, and corrected them likewise. That changed their energies by −0.03 eV at +1, −0.02 eV at 0 and −0.03 eV at −1. The results include those changes, while the structures and the relaxation that follows a capture are the first cell's. Any other charge takes the change of the nearest one that was repeated. Counting from the valence-band top, the first cell alone gave (+1/0) at 4.69 eV; (0/−1) at 5.28 eV.", "At a charge of +1, it has 4 N at 2.03 to 2.07 Å, where Al had 4 N at 1.89 Å. At a charge of 0, with one unpaired electron and 88% of the atoms' spin on one Zr, it has 4 N at 2.06 to 2.23 Å, where Al had 4 N at 1.89 Å. At a charge of −1, with two unpaired electrons and 85% of the atoms' spin on one Zr, it has 4 N at 2.15 to 2.36 Å, where Al had 4 N at 1.89 Å, and lies 0.4 Å off the site.", "At a charge of 0 the defect can capture a hole from the valence-band top, which frees 4.71 eV. The atoms then move, by 1.7 amu^½ Å in mass-weighted distance, and give 0.83 eV to phonons, so the emission peaks at 3.88 eV. Of that relaxation, 0.26 eV is the correction for the cell's size, mostly for the ions' polarisation beyond it. The motion and its forces are only those within the cell. By the forces that set off that motion, the phonons' mean energy is 80 meV, and so the Huang–Rhys factor is 10. That makes the band 0.61 eV wide at half its height in the cold, and 0.63 eV at 300 K. The two states' parabolas cross 4.5 eV up, which is the classical barrier to capture without light. Any error in HSE06's gap passes into these energies. Stiff modes rule the phonons' mean energy, so the Huang–Rhys factor is a lower bound. This isn't the light of a transition within Zr's own d or f shells, which wasn't calculated. In our tests of an earlier version of this method in GaN, emission peaks were 0.15 to 0.9 eV too low, or 4 to 26% of its gap.", "Where Zr has a partly filled d or f shell, its levels are less sure, since r²SCAN misplaces such a shell.", "With the Fermi level at the valence-band top, the formation energy is 21.17 eV at a charge of −3. By these runs that charge is never stable, and in a larger cell the defect may not keep it.", "N₂ is taken as no richer than at 1000 K and 1 bar, and all else is at 0 K. With the Fermi level less than 1.24 eV above the valence-band top its energy is below zero, so it would form until it had pushed the Fermi level back.", "HSE06 often makes so wide a gap too narrow, by a few tenths of an eV or, in the widest, by over 2 eV, so levels may lie further from one edge or both than is given, and one just inside the true gap may be missed. The edges' error also passes into the formation energies of charged states, and of those with a shallow or localised carrier.", "The chemical potentials rest on energies at 0 K in r²SCAN, by our DFT code, of the elements, the host and any competing phases, each relaxed within its symmetry and searched for lower magnetic states in small cells. Those phases were picked from lists of known and predicted crystals by earlier calculations and learned potentials' estimates, so one may have been missed. Unmeasured cells that seem to be only the host with a little of the guest weren't counted.", "The formation energy depends only on the difference between the two chemical potentials, and other pairs may give the same."], "on HSE06": ["Our DFT code then relaxed the perfect cell and six of the defect's structures in HSE06, on the same lattice. The perfect cell's atoms hardly moved. The valence-band top and the gap of 5.60 eV are HSE06's by our DFT code for the crystal's own cell, whose atoms were relaxed likewise, but on a k-mesh and with its symmetry kept. That hardly changed the gap.", "At each structure's end our DFT code searched for a lower electronic state, with the net spin free. The atoms were held in that search, so it can miss a state that is lower only once they have moved. For the states that count it found none more than 0.03 eV lower.", "With r²SCAN, VASP also relaxed the states that are stable or nearly so in a larger supercell, of 156 atoms whose images lie 12.3 Å apart, and corrected them likewise. That changed their energies by −0.03 eV at +1, −0.02 eV at 0 and −0.03 eV at −1. HSE06 wasn't run in that cell, and its energies at those charges are given the same changes. Any other charge takes the change of the nearest one that was repeated.", "As the Fermi level rises through the gap, the defect's charge goes from +1 to 0, then −1. (+1/0) lies 4.57 eV above the valence-band top and 1.02 eV below the conduction-band bottom. (0/−1) lies 5.20 eV above the valence-band top and 0.39 eV below the conduction-band bottom.", "Counting from the valence-band top, the study from r²SCAN's energies, in the same gap, has (+1/0) at 4.71 eV; (0/−1) at 5.27 eV.", "At a charge of +1, it has 4 N at 2.03 to 2.07 Å, where Al had 4 N at 1.89 Å. At a charge of 0, with one unpaired electron and 59% of the atoms' spin on one Zr, it has 4 N at 2.04 to 2.22 Å, where Al had 4 N at 1.89 Å. At a charge of −1, with two unpaired electrons and 53% of the atoms' spin on one Zr, it has 4 N at 2.13 to 2.34 Å, where Al had 4 N at 1.89 Å, and lies 0.4 Å off the site.", "The defect's own relaxation in HSE06 gained 0.00 eV at +1, 0.01 eV at 0, 0.03 eV at −1, 0.01 eV at −2 and 0.01 eV at −3.", "At a charge of 0 the defect can capture a hole from the valence-band top, which frees 4.57 eV. The atoms then move, by 1.7 amu^½ Å in mass-weighted distance, and give 0.78 eV to phonons, so the emission peaks at 3.79 eV. Of that relaxation, 0.25 eV is the correction for the cell's size, mostly for the ions' polarisation beyond it. The motion and its forces are only those within the cell. By the forces that set off that motion, the phonons' mean energy is 80 meV, and so the Huang–Rhys factor is 9.8. That makes the band 0.59 eV wide at half its height in the cold, and 0.62 eV at 300 K. The two states' parabolas cross 4.6 eV up, which is the classical barrier to capture without light. Any error in HSE06's gap passes into these energies. Stiff modes rule the phonons' mean energy, so the Huang–Rhys factor is a lower bound. This isn't the light of a transition within Zr's own d or f shells, which wasn't calculated. This hybrid's light, as it's calculated here, wasn't checked against measurement.", "Where Zr has a partly filled d or f shell, its levels are less sure, since its starting structures and spins come from semilocal functionals, and a hybrid too can misplace such a shell.", "HSE06 often makes so wide a gap too narrow, by a few tenths of an eV or, in the widest, by over 2 eV, so levels may lie further from one edge or both than is given, and one just inside the true gap may be missed."], "on DD-RSH-CAM": ["Our DFT code then relaxed the perfect cell and seven of the defect's structures in DD-RSH-CAM, on the same lattice. The perfect cell's atoms hardly moved. The valence-band top and the gap of 6.40 eV are DD-RSH-CAM's by our DFT code for the crystal's own cell, whose atoms were relaxed likewise, but on a k-mesh and with its symmetry kept. That hardly changed the gap. DD-RSH-CAM's share of exact exchange falls from 100% at short range to 24% at long range, which is the inverse of the crystal's electronic permittivity, and is half way between at 0.3 Å.", "At each structure's end our DFT code searched for a lower electronic state, with the net spin free. The atoms were held in that search, so it can miss a state that is lower only once they have moved. For the states that count it found none more than 0.03 eV lower.", "With r²SCAN, VASP also relaxed the states that are stable or nearly so in a larger supercell, of 156 atoms whose images lie 12.3 Å apart, and corrected them likewise. That changed their energies by −0.03 eV at +1, −0.02 eV at 0 and −0.03 eV at −1. DD-RSH-CAM wasn't run in that cell, and its energies at those charges are given the same changes. Any other charge takes the change of the nearest one that was repeated.", "As the Fermi level rises through the gap, the defect's charge goes from +1 to 0, then −1. (+1/0) lies 5.20 eV above the valence-band top and 1.20 eV below the conduction-band bottom. (0/−1) lies 5.85 eV above the valence-band top and 0.55 eV below the conduction-band bottom.", "Counting from the valence-band top, the study from r²SCAN's energies, in HSE06's gap of 5.6 eV, has (+1/0) at 4.71 eV; (0/−1) at 5.27 eV. That puts (+1/0) 0.89 eV and (0/−1) 0.33 eV below HSE06's conduction-band bottom.", "At a charge of +1, it has 4 N at 2.02 to 2.06 Å, where Al had 4 N at 1.89 Å. At a charge of 0, with one unpaired electron and 61% of the atoms' spin on one Zr, it has 4 N at 2.04 to 2.23 Å, where Al had 4 N at 1.89 Å. At a charge of −1, with two unpaired electrons and 55% of the atoms' spin on one Zr, it has 4 N at 2.14 to 2.35 Å, where Al had 4 N at 1.89 Å, and lies 0.3 Å off the site.", "The defect's own relaxation in DD-RSH-CAM gained 0.00 eV at +1, 0.01 eV at 0, 0.04 eV at −1, 0.01 eV at −2 and 0.01 eV at −3.", "At a charge of 0 the defect can capture a hole from the valence-band top, which frees 5.20 eV. The atoms then move, by 1.7 amu^½ Å in mass-weighted distance, and give 0.84 eV to phonons, so the emission peaks at 4.36 eV. Of that relaxation, 0.27 eV is the correction for the cell's size, mostly for the ions' polarisation beyond it. The motion and its forces are only those within the cell. By the forces that set off that motion, the phonons' mean energy is 81 meV, and so the Huang–Rhys factor is 10. That makes the band 0.61 eV wide at half its height in the cold, and 0.64 eV at 300 K. The two states' parabolas cross 5.7 eV up, which is the classical barrier to capture without light. Any error in DD-RSH-CAM's gap passes into these energies. Stiff modes rule the phonons' mean energy, so the Huang–Rhys factor is a lower bound. This isn't the light of a transition within Zr's own d or f shells, which wasn't calculated. This hybrid's light, as it's calculated here, wasn't checked against measurement.", "Where Zr has a partly filled d or f shell, its levels are less sure, since its starting structures and spins come from semilocal functionals, and a hybrid too can misplace such a shell."]}, "run_times": ["HSE06 single point, with a search for lower states, in our DFT code, 2 runs (64 atoms): 38 to 76 s each on 8 vCPUs (AMD EPYC).", "HSE06 relaxation, with a search for lower states, in our DFT code, 7 runs (64 atoms): 37 to 550 s each on 8 vCPUs (AMD EPYC, Intel Xeon).", "HSE06 band edges of the host in our DFT code, 2 runs (4 atoms): 5 to 7 s each on 16 vCPUs (AMD EPYC, Intel Xeon).", "HSE06 relaxation of the host's own cell in our DFT code (4 atoms): 16 s on 8 vCPUs (Intel Xeon).", "DD-RSH-CAM single point, with a search for lower states, in our DFT code, 2 runs (64 atoms): 97 to 127 s each on 8 vCPUs (AMD EPYC, Intel Xeon).", "DD-RSH-CAM relaxation, with a search for lower states, in our DFT code, 8 runs (64 atoms): 60 to 976 s each on 8 vCPUs (AMD EPYC, Intel Xeon).", "DD-RSH-CAM band edges of the host in our DFT code (4 atoms): 6 s on 16 vCPUs (AMD EPYC).", "DD-RSH-CAM relaxation of the host's own cell in our DFT code (4 atoms): 20 s on 8 vCPUs (Intel Xeon).", "HSE06 single point of a reference in our DFT code, 2 runs (1 to 2 atoms): 12 to 71 s each on 8 vCPUs (AMD EPYC, Intel Xeon).", "r²SCAN single point, with a search for lower states, in our DFT code, 4 runs (64 atoms): 32 to 89 s each on 8 vCPUs (AMD EPYC, Intel Xeon).", "r²SCAN single point of a reference in our DFT code, 2 runs (1 to 2 atoms): 3 to 12 s each on 8 vCPUs (AMD EPYC, Intel Xeon).", "G₀W₀ of the host in our DFT code (4 atoms): 4 s on 16 vCPUs (AMD EPYC).", "G₀W₀ of a doped supercell in our DFT code (64 atoms): 19 s on 16 vCPUs (AMD EPYC)."]}